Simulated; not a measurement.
{"formula": "Zn3WN4", "space_group": "Pmn2_1", "property": "point defect", "of": {"defect": "N on W's site"}, "method": {"name": "HSE06 supercell at one k-point, with the atoms held where r²SCAN left them after a search in PBEsol, and corrected for its size", "program": "VASP 6.6.1, with our DFT code for the band gap and the permittivities, and pydefect 0.10.1 for the correction", "known_error": "This sort of defect wasn't checked systematically, but donors' levels deeper than 0.1 eV were 0.3 eV from measured ones on average, and anion vacancies' 0.5 eV."}, "notes": ["Charges from +3 to −1 were calculated, in a supercell of 64 atoms whose images lie 10.1 Å apart. There, at one mean-value k-point, away from Γ, VASP relaxed 18 defect structures with PBEsol, and then, with r²SCAN, the best at each charge that the defect held. A relaxation stops, often at its first step in the second functional, once it is predicted to gain under 4 meV more in the first or 8 meV in the second, and that gain is counted. One that runs out of steps may have up to 50 meV left. The size correction (after Kumagai and Oba) uses a static permittivity of 11.4 to 13.6 by axis.", "VASP then ran HSE06 on six of the defect's structures and on the perfect cell, with the atoms held. Those are the states that were stable in r²SCAN or might become so, and the hybrid hasn't tested any other charge. The valence-band top is the perfect cell's highest level, moved by r²SCAN's step from its k-point to the true top, and the gap of 3.8 eV is HSE06's by our DFT code. These values leave out spin–orbit coupling, which hardly changes the ground state's gap.", "Each charge's spin was chosen at a k-point that splits degenerate levels, and in PBEsol unless another came close there, so a higher one may be the true one. This N has no valence electron left to give once the defect's charge is −1, so at +3 the further holes are on the host's atoms. Only the nearest neighbours are listed, so longer bonds may be left out.", "The remaining notes are on the crystal's structure and ground state.", "The gap in r²SCAN is typically 20 to 30% too narrow, by our tests."], "caution": "Some of these results are doubtful; see the notes after them.", "structure": {"cell": {"a": 6.514, "b": 5.634, "c": 5.309}, "sites": [["Zn", "2a", 0, 0.1676, 0], ["Zn", "4b", 0.2487, 0.3324, 0.4993], ["W", "2a", 0, 0.83, 0.5], ["N", "2a", 0, 0.1433, 0.6163], ["N", "2a", 0, 0.8292, 0.1498], ["N", "4b", 0.2366, 0.6735, 0.6159]], "relaxed_in": "r²SCAN", "starting_structure": "a calculated one from the Materials Project"}, "values": {"host_band_gap_eV": 3.84, "stable_charges": null, "transition_levels": [{"charges": "+3/+2", "above_valence_band_eV": 1.19, "below_conduction_band_eV": 2.65}, {"charges": "+2/+1", "above_valence_band_eV": 1.62, "below_conduction_band_eV": 2.22}, {"charges": "+1/-1", "above_valence_band_eV": 1.67, "below_conduction_band_eV": 2.17}]}, "ground_state": {"method": "r²SCAN", "program": "our DFT code", "energy_above_hull_meV_per_atom": 0, "magnetic_order": "none"}, "notes_on_the_results": {"notes": ["The study in r²SCAN has these doubts. A separate search, for the crystal's doping limits, found this defect lower, with a formation energy at the valence-band top of 13.90 eV at a charge of −2, 17.48 eV at −3, 21.06 eV at −4 and 25.78 eV at −5. So which charges are stable isn't settled, nor is any level or energy that this undercuts. The hybrid ran only on its structures, so a level beside a charge of −2, −3, −4 and −5 isn't settled here either.", "As the Fermi level rises through the gap, the defect's charge seems to go from +3 to +2, then +1, then −1. (+3/+2) lies 1.19 eV above the valence-band top and 2.65 eV below the conduction-band bottom. (+2/+1) lies 1.62 eV above the valence-band top and 2.22 eV below the conduction-band bottom. (+1/−1) lies 1.67 eV above the valence-band top and 2.17 eV below the conduction-band bottom. It takes more than one electron at once (negative U), and there the charge 0 lies 0.56 eV higher.", "Counting from the valence-band top, the study from r²SCAN's energies, in the same gap, has (+3/+2) at 1.19 eV; (+2/−1) at 1.61 eV.", "At a charge of −1, it has 4 N at 1.51 to 1.54 Å, where W had 4 N at 1.87 Å. At a charge of +1, with two unpaired electrons and 66% of the atoms' spin on three N, it has 3 N at 1.39 to 1.42 Å, where W had 4 N at 1.87 Å (of which 1 N is now 2.32 Å away), and lies 0.5 Å off the site, and one N atom has moved 1.6 Å off its site, and two N have formed a bond of 1.37 Å. At a charge of +2, with one unpaired electron and 76% of the atoms' spin on two N, it has 3 N at 1.32 to 1.45 Å, where W had 4 N at 1.87 Å (of which 1 N is now 2.29 Å away), and lies 0.6 Å off the site, and one N atom has moved 1.7 Å off its site, and two N have formed a bond of 1.36 Å. At a charge of +3, it has 3 N at 1.28 to 1.57 Å, where W had 4 N at 1.87 Å (of which 1 N is now 2.32 Å away), and lies 0.6 Å off the site, and one N atom has moved 1.7 Å off its site, and two N have formed a bond of 1.22 Å.", "At a charge of +2, HSE06 leaves a force of 1.0 eV/Å, net of any in the perfect cell, on an atom, so that state might gain up to some tenths of an eV by relaxing.", "HSE06 often makes so wide a gap too narrow, by a few tenths of an eV or, in the widest, by over 2 eV, so levels may lie further from one edge or both than is given, and one just inside the true gap may be missed."]}, "run_times": {"this_property": ["Our DFT code, r²SCAN single point (16 atoms, 48 k-points): 11 s on 4 vCPUs (AMD EPYC).", "Our DFT code, HSE06 single point with band energies (16 atoms, 54 k-points, bands at 6 k-points): 1.8 min on 16 vCPUs (AMD EPYC).", "Our DFT code, r²SCAN single point with band energies (16 atoms, 108 k-points, bands at 4 k-points): 21 s on 4 vCPUs (AMD EPYC).", "Our DFT code, r²SCAN DFPT Γ-point phonons, permittivity and Born charges with their ground state (16 atoms, 48 k-points, further k-points of its own for the field's response): 45 s on 16 vCPUs (AMD EPYC).", "pydefect, finite-size charge corrections, 30 runs: 1 to 4 s each on 4 vCPUs, summing to 74 s.", "Its runs, timed or not, include those on the perfect crystal, and the semilocal search for the defect's structures."]}}